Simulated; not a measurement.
{"formula": "Au2AgGa", "space_group": "P2_1/c", "property": "electric field gradients and quadrupole couplings", "method": {"name": "r²SCAN", "program": "dft", "known_error": "These runs use's own PAW data, which differ from the ground state's."}, "notes": ["The gradients are for atoms at rest. Vzz is the tensor's principal value of largest size. A coupling is the size of eQVzz/h, for the isotope's tabulated quadrupole moment Q (Stone, IAEA, INDC(NDS)-0833, 2021). A site's number counts its element's sites in the structure's order.", "Spin–orbit coupling is left out, which can move the gradients at and beside Au. In our tests it moved some heavy elements' by next to nothing, and Bi's in Bi₂Se₃ by over half."], "caution": "Some of these results are doubtful; see the notes after them.", "structure": {"cell": {"a": 9.418, "b": 5.92, "c": 4.969, "beta": 91.38}, "sites": [["Au", "4e", 0.1129, 0.1088, 0.3512], ["Au", "4e", 0.3669, 0.6261, 0.07], ["Ag", "4e", 0.3804, 0.1316, 0.0776], ["Ga", "4e", 0.1421, 0.5825, 0.3694]], "relaxed_in": "r²SCAN", "starting_structure": "a calculated one from the Alexandria database"}, "values": {"sites": {"Au1": {"Vzz_1e21_V_per_m2": 9.39, "asymmetry": 0.31, "Vzz_axis": "towards a neighbouring Ga", "isotope": "197Au", "quadrupole_coupling_size_MHz": 124, "highest_NQR_line_MHz": 63.1}, "Au2": {"Vzz_1e21_V_per_m2": 4.84, "asymmetry": 0.63, "Vzz_axis": "at 43° to its shortest bond (to Ga)", "isotope": "197Au", "quadrupole_coupling_size_MHz": 64.0, "highest_NQR_line_MHz": 34.1}, "Ag": {"Vzz_1e21_V_per_m2": 1.32, "asymmetry": 0.9}, "Ga": {"Vzz_1e21_V_per_m2": 5.89, "asymmetry": 0.32, "isotope": "69Ga", "quadrupole_coupling_size_MHz": 24.4, "highest_NQR_line_MHz": 12.4}}}, "ground_state": {"method": "r²SCAN", "program": "dft", "energy_above_hull_meV_per_atom": 55, "magnetic_order": "none"}, "notes_on_the_results": {"notes": ["By Löwdin's projections in the DFT code, Au1's d orbitals hold 9.65 electrons, and dxy + dx²−y² − (dxz + dyz)/2 − dz² is −0.02, with z along the axis of Vzz; Au2's d orbitals hold 9.73 electrons, and dxy + dx²−y² − (dxz + dyz)/2 − dz² is +0.03, with z along the axis of Vzz. These counts move charge from anions to cations, so they compare only between sites with like neighbours, and to about 0.03 electron. A positive imbalance makes Vzz more positive, but uneven p orbitals, which aren't counted, often outweigh it.", "The gradient at Au1 and Au2 is less sure than the known error says. Those of linear gold(I) were 11 to 38% too small, and those of square-planar gold(III) up to 1.9 mm/s off, most of all where the measured one is near zero.", "At Ag and Ga, a coarser mesh of k-points may change the gradient by up to a quarter, or by 0.04 × 10²¹ V/m² where it is small.", "Where the asymmetry is near 1, Vzz's sign and axis say little."]}, "run_times": {"this_property": ["r²SCAN single point with electric field gradients (16 atoms, 702 k-points): 40 s on 16 vCPUs (Intel Xeon).", "r²SCAN single point with electric field gradients on a coarser k-mesh as a check (16 atoms, 336 k-points): 85 s on 4 vCPUs (Intel Xeon).", "r²SCAN single point (16 atoms, 336 k-points): 61 s on 16 vCPUs (Intel Xeon).", "Together these used 33 vCPU-minutes."]}}